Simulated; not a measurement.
{"formula": "K2Cu3(SeO3)4", "space_group": "P-1", "property": "relaxed structure and formation energy", "method": {"name": "r²SCAN+U (U = 3 eV on Cu)", "program": "dft", "known_error": "On oxides, oxysalts and halides of mono- and divalent Cu in our tests, each left out of the fit of its elements' energies, it missed measured formation enthalpies by 0.02 eV per atom on average. Its competing phases and elements may have used one too. Put on one zero, their energies agreed within 0.13 meV per atom in nine of ten, but about one magnetic run in fifty ended in another state."}, "notes": ["A learned potential took the relaxation's first steps, and DFT finished it. No distortion of lower symmetry was looked for, except any that an order of spins or orbitals brings, so the crystal may be unstable against one.", "The hull is built from a list of measured and predicted phases of these elements, in the same method. Most of those were relaxed by a learned potential and then loosely by DFT, which in a few left the potential's cell as it was.", "The energies of the metals with a U, and of O₂, F₂ and Cl₂, each have a shift that is fitted to measured formation enthalpies.", "A label such as Cu1 counts that element's sites, in the structure's order.", "The formation energy is relative to bcc K, Cu's fitted energy, trigonal Se and O₂'s fitted energy.", "Our list of phases has no other structure of this formula, so none was compared.", "Its gap is called direct or indirect in the zone of the magnetic cell, which is twice as large as the crystal's primitive cell and folds its bands.", "In our tests on ten oxides and oxychlorides of divalent Cu, the gap in r²SCAN with a U missed measured ones by 0.4 eV on average, and was from 1.0 too narrow to 0.4 too wide.", "r²SCAN+U can choose the wrong magnetic order, or give one to a crystal that really has none."], "caution": "Some of these results are doubtful; see the notes after them.", "structure": {"cell": {"a": 5.447, "b": 7.186, "c": 8.389, "alpha": 96.01, "beta": 108.47, "gamma": 92.64}, "sites": [["K", "2i", 0.1504, 0.5845, 0.2932], ["Cu", "1a", 0, 0, 0], ["Cu", "2i", 0.3969, 0.7373, 0.7781], ["Se", "2i", 0.199, 0.1352, 0.4175], ["Se", "2i", 0.4272, 0.1901, 0.8722], ["O", "2i", 0.0508, 0.7243, 0.6115], ["O", "2i", 0.116, 0.9709, 0.2428], ["O", "2i", 0.2715, 0.2143, 0.0284], ["O", "2i", 0.272, 0.76, 0.9732], ["O", "2i", 0.3745, 0.38, 0.7748], ["O", "2i", 0.4407, 0.2797, 0.3961]], "relaxed_in": "r²SCAN+U (U = 3 eV on Cu)", "before_relaxation": {"source": "a calculated one from the Materials Project", "space_group": "P-1", "cell": {"a": 5.501, "b": 7.483, "c": 8.576, "alpha": 96.21, "beta": 108.39, "gamma": 93.19}, "sites": [["K", "2i", 0.1523, 0.5837, 0.2996], ["Cu", "1a", 0, 0, 0], ["Cu", "2i", 0.4008, 0.7482, 0.7814], ["Se", "2i", 0.1952, 0.1357, 0.4125], ["Se", "2i", 0.4242, 0.1855, 0.8706], ["O", "2i", 0.0542, 0.7265, 0.6161], ["O", "2i", 0.1128, 0.9713, 0.2404], ["O", "2i", 0.2683, 0.2097, 0.0285], ["O", "2i", 0.2753, 0.7625, 0.9722], ["O", "2i", 0.3725, 0.3691, 0.7735], ["O", "2i", 0.4423, 0.2766, 0.3928]]}}, "values": {"formation_energy_eV_per_atom": -1.132, "energy_above_hull_meV_per_atom": 0, "band_gap_eV": 2.03, "gap_is_direct": false, "least_direct_gap_eV": 2.06, "density_g_per_cm3": 4.18, "volume_Å3_per_atom": 14.7, "magnetic_order": "antiferromagnetic", "kind_of_order_is_decided_in_this_method": true, "net_moment_μB_per_formula_unit": 0.0, "dimensions_of_bonding": 3, "is_polar": false, "nearest_neighbours_Å": {"Se–O": 1.65, "Cu–O": 1.93, "K–O": 2.73}, "neighbours": {"K": "11 O at 2.73 to 3.51 Å", "Cu1": "6 O (2 at 1.97, 2 at 2.03 and 2 at 2.36 Å) [CuO₆ octahedron, uneven bonds, angles 85 to 95°]", "Cu2": "5 O (4 at 1.93 to 2.00 and 1 at 2.56 Å)", "Se1 and Se2": "3 O at 1.65 to 1.77 Å [SeO₃ trigonal pyramid]", "O1 and O6": "1 Se at 1.70 Å, 1 Cu at 1.93 to 1.95 Å (Se–O–Cu 129 to 134°) and 2 K at 2.73 to 2.97 Å", "O2": "1 Se at 1.71 Å, 1 Cu at 1.97 Å (Se–O–Cu 131°) and 1 K at 2.86 Å", "O3": "1 Se at 1.77 Å, 2 Cu at 2.00 and 2.03 Å and 2 K at 3.44 and 3.51 Å", "O4": "1 Se at 1.73 Å, 2 Cu at 1.96 and 2.36 Å and 2 K at 3.32 and 3.39 Å", "O5": "1 Se at 1.65 Å, 1 Cu at 2.56 Å and 2 K at 2.76 and 2.83 Å"}, "shortest_distances_of_other_pairs_Å": {"Cu–Se": 2.77, "K–Se": 3.46, "K–Cu": 3.54, "Cu–Cu": 3.56}, "lowest_mixture_of_other_formulas": [{"formula": "K2Cu(SeO3)2", "space_group": "C2/m", "share_of_atoms": 0.524, "formation_energy_eV_per_atom": -1.346, "structure_is_by_analogy": true}, {"formula": "CuSeO3", "space_group": "Pbca", "share_of_atoms": 0.476, "formation_energy_eV_per_atom": -0.882, "structure_is_from": "the Materials Project"}], "energy_above_that_mixture_meV_per_atom": -7}, "notes_on_the_results": {"notes": ["Occupations of the d shells' natural orbitals, out of 1 for each spin, with U = 3 eV on Cu: Cu1, majority 1.00 × 3, 0.99 × 2 and minority 1.00 × 2, 0.99 × 2, 0.30; Cu2, majority 1.00 × 3, 0.99, 0.98 and minority 1.00 × 3, 0.98, 0.34.", "The electrons with a U may settle in several states, and this is the lowest that a search found in this cell."]}, "run_times": {"relaxation_and_ground_state": ["The learned potential PET-MAD, first guess at the structure, which DFT may not use (21 atoms): 12 s on 4 vCPUs (Intel Xeon).", "r²SCAN+U single point, 28 runs (spin-polarised): from 12 s (21 atoms, 40 k-points) to 79 s (42 atoms, 80 k-points) on 16 vCPUs, summing to 10 min.", "r²SCAN+U single point (21 atoms, 40 k-points, light settings): 19 s on 4 vCPUs (AMD EPYC).", "r²SCAN+U search for the lowest filling of the orbitals (21 atoms, 12 k-points, spin-polarised, light settings): 47 s on 4 vCPUs (AMD EPYC).", "r²SCAN+U search for the lowest filling of the orbitals (42 atoms, 8 k-points, spin-polarised, light settings): 18 s on 16 vCPUs (AMD EPYC).", "r²SCAN+U relaxation (21 atoms, 40 k-points, spin-polarised, 7 steps): 36 s on 16 vCPUs (AMD EPYC).", "r²SCAN+U single point with band energies, 3 runs (42 atoms, 80 k-points, spin-polarised): from 79 s (bands at 15 k-points) to 2.2 min (bands at 97 k-points) on 16 vCPUs (AMD EPYC), summing to 5.1 min.", "Together these used 4.4 vCPU-hours."]}}